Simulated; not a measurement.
{"formula": "RbZnInAs2", "space_group": "C2/m", "property": "orbital make-up of the electronic states", "method": {"name": "r²SCAN+rVV10, with Löwdin's projections of the states", "program": "our DFT code", "known_error": "In our tests on 61 crystals, our DFT code and VASP agreed within 0.05 eV on a centre and 1 point on a share nine times in ten, but another choice of orbitals often changes a share by 10 to 60% of itself, and typically moves a centre by 0.1 eV, or by 0.3 for an early metal's d and 0.7 for a metal's p."}, "notes": ["Our DFT code projects the states on free atoms' orbitals, made orthogonal by Löwdin's method, and our own script averages over energy, so counts and shares are approximate.", "A shell's centre is the mean energy of the middle 80% of its filled states, over all its element's atoms, and its marks are the means around their 10% and 90% points. Its count includes its share of the bonds, so a formally empty shell has one too.", "In our tests against measurement (in arXiv:1505.05245 and arXiv:2007.11150), r²SCAN put the d states of Zn and Cd 1.6 to 3.2 eV too high.", "Energies are from the valence-band top, and states are counted down to −17 eV. A shell may have gaps between its marks, so its centre is a mean and needn't be a level. Weight in a distant band can pull a mark far out, and the centre too.", "The shares of the highest filled and the lowest empty state are means over any states that are degenerate with them. Those within 0.3 eV can differ, since a flatter band nearby can outweigh that state.", "These states are calculated without spin–orbit coupling, which would split In 5p and Rb 4p."], "caution": "Some of these results are doubtful; see the notes after them.", "values": {"filled_shells": {"Rb 4p": {"electrons_per_atom": 6.0, "centre_eV": -11.89, "lower_mark_eV": -12.1, "upper_mark_eV": -11.5}, "Zn 3d": {"electrons_per_atom": 10.0, "centre_eV": -7.17, "lower_mark_eV": -7.3, "upper_mark_eV": -6.9}, "In 5s": {"electrons_per_atom": 1.1, "centre_eV": -6.14, "lower_mark_eV": -11.3, "upper_mark_eV": -3.4}, "In 5p": {"electrons_per_atom": 1.8, "centre_eV": null, "lower_mark_eV": null, "upper_mark_eV": -1.5}, "As 4s": {"electrons_per_atom": 1.7, "centre_eV": -10.36, "lower_mark_eV": -12.0, "upper_mark_eV": -5.2}, "As 4p": {"electrons_per_atom": 4.2, "centre_eV": -2.34, "lower_mark_eV": -5.5, "upper_mark_eV": -0.7}}, "shares_within_0.3_eV_of_the_valence_band_top_percent": {"As 4p": 92, "Zn 3d": 2, "In 5p": 2, "the rest": 4}, "shares_within_0.3_eV_of_the_conduction_band_bottom_percent": {"In 5s": 23, "As 4p": 19, "In 5p": 7, "As 4s": 5, "the rest": 46}, "shares_of_the_highest_filled_state_percent": {"As 4p": 94, "Zn 3d": 2, "In 5p": 1, "the rest": 3}, "shares_of_the_lowest_empty_state_percent": {"As 4s": 25, "As 4p": 18, "In 5s": 16, "In 5p": 3, "the rest": 38}}, "structure": {"cell": {"a": 13.654, "b": 4.273, "c": 9.896, "beta": 98.23}, "sites": [["Rb", "4i", 0.1593, 0, 0.1671], ["Zn", "4i", 0.1755, 0, 0.5756], ["In", "4i", 0.4542, 0, 0.3122], ["As", "4i", 0.1261, 0, 0.814], ["As", "4i", 0.3634, 0, 0.5578]], "relaxed_in": "r²SCAN+rVV10", "starting_structure": "a calculated one from the Alexandria database"}, "ground_state": {"method": "r²SCAN+rVV10", "program": "our DFT code", "energy_above_hull_meV_per_atom": 26, "magnetic_order": "none"}, "notes_on_the_results": {"notes": ["Part of In 5p lies far down, among the s bands, which pull its lower mark down to −11.1 eV, and can pull its centre too, which comes out at −4.80 eV, so neither is given as a value.", "The highest energy at which Rb 4p holds most of the states is −11.50 eV, with no empty range between that and the next filled states.", "The rest of the states lies in shells that aren't named, such as most elements' outer s, or in no orbital, as between the atoms. At the conduction-band bottom it is so large that the named shells are a poor description. Most metals' empty p shells aren't projected on, so their neighbours' counts and shares take in part of that weight.", "The remaining notes are on the crystal's structure and ground state.", "At its size, the gap in r²SCAN+rVV10 is typically 20 to 40% too narrow, by our tests, and can be under half the real one."]}, "run_times": {"this_property": ["Our DFT code, r²SCAN+rVV10 single point with density of states (10 atoms, 147 k-points, 1,176-point k-mesh for the density of states): 30 s on 16 vCPUs (AMD EPYC)."]}}